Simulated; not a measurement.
{"guest": "Cl", "face": "Rh(110)", "about": "Cl in place of Rh, from the face inwards. That bears on whether it gathers at the face of a growing film of Rh, or is buried in it.", "method": "Plane-wave PAW DFT in VASP 6.6.1, with its usual datasets at 450 eV. rev-vdW-DF2 made the structures, from the proposals of the learned potential PET-MAD. RPBE, BEEF-vdW and r²SCAN+rVV10 are single points on those, with all lengths scaled to each one's own lattice. The face is an ideal one, in a small cell with no other defect, and energies are electronic unless they say otherwise. The slab is Rh48, 9.3 Å thick with its lowest 12 atoms held, in a cell of 0.61 nm² by 22.9 Å. Its k-mesh is 3×3 for structures and 4×4 shifted for energies, which are extrapolated from a Gaussian smearing of 0.2 eV, and have a dipole correction. The slab's runs have no spin, and each state was tested for a magnet from one start in rev-vdW-DF2. Against rev-vdW-DF2's, lengths are +1.2% in RPBE, +1.2% in BEEF-vdW, -0.3% in r²SCAN+rVV10. The guest is counted from HCl less ½ H2, in the gas, and the atom that it replaces from solid Rh.", "search": "One Rh atom was replaced in each of 4 of its planes. At each site, PET-MAD relaxed 32 starts up to 1.5 Å off the site, and DFT the lowest one or two that stayed within 2.4 Å of it and left the other atoms on theirs. Any structure in which whole planes of the film had slid was set aside, even if lower, since these values are for the unfaulted film. The guest may be lower between the atoms, on top of the face, or where a neighbour has filled the site, none of which is sought here, and nor is any barrier.", "known_errors": ["Our check against measurements, mostly quoted ones, had only lone atoms in pure metals, with no halogen and only two on a lattice site. It added the interstitials' zero-point energies. For the deepest H's energy against the enthalpy of solution in the bulk, in 14 cases (H), rev-vdW-DF2 was off by a mean 0.11 eV (24% of their mean size), and by 21% in the changes between them, which met our mark. The first figure is 42% in RPBE, 52% in BEEF-vdW and 23% in r²SCAN+rVV10. For the face's state against the deepest, beside the enthalpy of segregation, in 15 cases (C, S, Si and H), rev-vdW-DF2 was off by a mean 0.29 eV (23% of their mean size), and by 56% in the changes between them, which missed our mark. The first figure is 25% in RPBE, 25% in BEEF-vdW and 30% in r²SCAN+rVV10. Those on a lattice site were off by 0.70 eV (50%) and 0.75 eV (79%), against measurements that we had marked beforehand as weak.", "In random samples, the differences between a case's states and tops moved by a mean 0.01 eV (1% of their mean size) and at most 0.10 eV, in 174 cases, with two more k-points each way in rev-vdW-DF2. Lone atoms' formation energies then moved by a mean 0.01 eV (1% of their mean size) and at most 0.14 eV, in 171 cases. The Bader charges' grid wasn't tested.", "Our DFT code, a second code with its own datasets, differed on the energies between states and tops by a mean 0.02 eV (1% of their mean size) and at most 0.14 eV, in 122 cases, and in r²SCAN+rVV10 by a mean 0.02 eV (1% of their mean size) and at most 0.15 eV, in 122 cases. It didn't repeat the formation energies.", "On lattice sites, a larger slab moved those differences in rev-vdW-DF2 by a mean 0.11 eV (13% of their mean size) and at most 0.53 eV, in 18 cases, and the formation energies by a mean 0.09 eV (5% of their mean size) and at most 0.59 eV, in 20 cases.", "Between the atoms, a larger slab moved those differences in rev-vdW-DF2 by a mean 0.08 eV (4% of their mean size) and at most 0.37 eV, in 9 cases, and the formation energies by a mean 0.05 eV (4% of their mean size) and at most 0.20 eV, in 9 cases.", "With three times the starts, on the same potential, 1 of 119 states and 1 of 15 tops were new or over 0.05 eV lower."], "sites": [{"site_under_the_outermost_atoms_Å": 0.0, "outcome": "No minimum was found with the guest on that site. DFT's starts ended 2 with the guest over 2.4 Å from the site."}, {"site_under_the_outermost_atoms_Å": 1.2, "the_guest_lies": "beside or over the vacancy, rather than in it", "formation_energy_eV": {"rev-vdW-DF2": -0.16, "RPBE": 0.3, "BEEF-vdW": 0.0, "r²SCAN+rVV10": -0.36, "range": "0.66 eV, 322% of their mean size", "signs": "differ"}, "energy_over_that_at_5.2_Å_eV": {"rev-vdW-DF2": -3.46, "RPBE": -3.53, "BEEF-vdW": -3.39, "r²SCAN+rVV10": -3.83, "range": "0.44 eV, 12% of their mean size", "signs": "agree"}, "in_rev-vdW-DF2": {"move_off_the_site_Å": 2.22, "height_over_the_clean_face's_outermost_atoms_Å": 1.02, "nearest_neighbours_Å": {"Rh": [2.52, 2.52, 2.53, 2.54]}, "bader_charge_e": -0.43, "largest_move_of_a_film_atom_Å": 0.05, "it_and_its_neighbours_Å": "Cl 0.00 0.00 1.02; Rh 2.20 -0.64 -0.03; Rh -2.20 0.64 -0.03; Rh -1.32 -1.88 -0.04; Rh 1.32 1.89 -0.04"}}, {"site_under_the_outermost_atoms_Å": 4.0, "the_guest_lies": "in the site", "formation_energy_eV": {"rev-vdW-DF2": 3.29, "RPBE": 3.83, "BEEF-vdW": 3.39, "r²SCAN+rVV10": 3.45, "range": "0.54 eV, 15% of their mean size", "signs": "agree"}, "energy_over_that_at_5.2_Å_eV": {"rev-vdW-DF2": -0.01, "RPBE": -0.01, "BEEF-vdW": -0.01, "r²SCAN+rVV10": -0.01, "range": "0.00 eV, of values near zero", "signs": "too near zero to tell"}, "in_rev-vdW-DF2": {"move_off_the_site_Å": 0.43, "height_over_the_clean_face's_outermost_atoms_Å": -4.38, "nearest_neighbours_Å": {"Rh": [2.33, 2.47, 2.49, 2.54, 2.55, 2.7, 2.84]}, "bader_charge_e": -0.33, "largest_move_of_a_film_atom_Å": 0.08, "it_and_its_neighbours_Å": "Cl 0.00 0.00 -4.38; Rh 0.03 -0.06 -6.71; Rh -2.25 0.59 -5.21; Rh 1.40 1.88 -5.21; Rh -1.33 -2.00 -5.21; Rh 2.31 -0.72 -5.20; Rh -0.88 2.51 -3.91; Rh 0.94 -2.64 -3.91"}}, {"site_under_the_outermost_atoms_Å": 5.2, "the_guest_lies": "in the site", "formation_energy_eV": {"rev-vdW-DF2": 3.3, "RPBE": 3.83, "BEEF-vdW": 3.4, "r²SCAN+rVV10": 3.46, "range": "0.53 eV, 15% of their mean size", "signs": "agree"}, "in_rev-vdW-DF2": {"move_off_the_site_Å": 0.47, "height_over_the_clean_face's_outermost_atoms_Å": -4.76, "nearest_neighbours_Å": {"Rh": [2.31, 2.49, 2.49, 2.53, 2.53, 2.73, 2.81]}, "bader_charge_e": -0.33, "largest_move_of_a_film_atom_Å": 0.14, "it_and_its_neighbours_Å": "Cl 0.00 0.00 -4.76; Rh 0.01 -0.04 -2.45; Rh 1.37 1.90 -3.93; Rh -2.27 0.61 -3.94; Rh 2.29 -0.70 -3.94; Rh -1.35 -1.98 -3.94; Rh -0.90 2.53 -5.23; Rh 0.92 -2.61 -5.23"}}], "run_times": ["rev-vdW-DF2 single points on a crystal at several volumes in VASP (1 atoms): 361 s on 16 vCPUs (AMD EPYC).", "RPBE single points on a crystal at several volumes in VASP (1 atoms): 28 s on 16 vCPUs (Intel Xeon).", "BEEF-vdW single points on a crystal at several volumes in VASP (1 atoms): 242 s on 16 vCPUs (Intel Xeon).", "r²SCAN+rVV10 single points on a crystal at several volumes in VASP (1 atoms): 82 s on 16 vCPUs (AMD EPYC).", "a search with the learned potential PET-MAD, 5 runs (48 atoms): 54 to 93 s each on 16 vCPUs (AMD EPYC, Intel Xeon).", "rev-vdW-DF2 relaxation of a slab in VASP, with the learned potential PET-MAD choosing the steps, 7 runs (48 atoms): 594 to 4,109 s each on 16 vCPUs (AMD EPYC, Intel Xeon).", "rev-vdW-DF2 single point on a slab in VASP, with Bader's charges by critic2, 4 runs (48 atoms): 509 to 979 s each on 16 vCPUs (AMD EPYC, Intel Xeon).", "RPBE, BEEF-vdW and r²SCAN+rVV10 single points on a slab in VASP, 4 runs (48 atoms): 1,880 to 5,265 s each on 16 vCPUs (AMD EPYC, Intel Xeon).", "rev-vdW-DF2 test for spin in VASP, 4 runs (48 atoms): 3,107 to 8,897 s each on 16 vCPUs (AMD EPYC, Intel Xeon).", "rev-vdW-DF2 relaxation of a molecule, and its single points in four functionals, in VASP, 2 runs (2 atoms): 132 to 182 s each on 16 vCPUs (AMD EPYC)."]}